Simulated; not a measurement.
{"formula": "CeMnO(AsO4)", "space_group": "C2/c", "property": "effective masses", "method": {"name": "r²SCAN+U without spin–orbit coupling or phonons, as the bare bands' conductivity masses, averaged over each edge's carriers at 300 K", "program": "The DFT code and BoltzTraP2 26.3.1"}, "notes": ["A carrier's mass is the harmonic mean over directions.", "The distance to the next band is the least at one k-point, among the states within 0.1 eV of the edge.", "A density-of-states mass is that of one band with both spins which would hold as many carriers.", "The moments are held in their order, which a real crystal may have lost at 300 K. Another order, even of nearly the same energy, can halve or double a heavy mass.", "Values are capped at 50 mₑ. A heavier mass is only rough, and the interpolation's noise can make it far too light.", "These masses can depend strongly on the U, and with the same U two codes differed by a quarter in one of our tests. Real carriers in such a crystal may hop as small polarons, which are left out.", "The remaining notes are on the crystal's structure and ground state.", "In our tests on oxides, the gap in r²SCAN with a U missed measured ones by 0.5 eV on average, and was about as often too wide as too narrow.", "r²SCAN+U can choose the wrong magnetic order, or give one to a crystal that really has none."], "caution": "Some of these results are doubtful; see the notes after them.", "structure": {"cell": {"a": 8.495, "b": 9.076, "c": 8.022, "beta": 118.68}, "sites": [["Ce", "4a", 0, 0, 0], ["Mn", "4e", 0, 0.3231, 0.25], ["As", "4e", 0, 0.6345, 0.25], ["O", "4e", 0, 0.1135, 0.25], ["O", "8f", 0.0074, 0.2625, 0.5799], ["O", "8f", 0.1713, 0.4916, 0.8433]], "relaxed_in": "r²SCAN+U (U = 1 eV on Ce and 1.7 eV on Mn)", "starting_structure": "a calculated one from the Alexandria database"}, "values": {"electron_mass_mₑ": 0.56, "electron_masses_by_direction_mₑ": {"at 3° from c": 0.52, "along b": 0.56, "at 3° from the normal to the bc plane": 0.61}, "electron_density_of_states_mass_mₑ": 0.35, "effective_density_of_conduction_states_at_300_K_per_cm3": 5.2e+18, "conduction_bottom_at": "Γ", "distance_to_the_next_conduction_band_of_its_spin_eV": 1.67, "distance_to_the_conduction_bottom_of_the_other_spin_eV": 0.31, "hole_mass_mₑ": "over 50", "hole_masses_by_direction_mₑ": {"along c": 25, "along b": "over 50", "normal to the bc plane": "over 50"}, "hole_density_of_states_mass_mₑ": 21, "effective_density_of_valence_states_at_300_K_per_cm3": 2.4e+21, "valence_top_at": "Γ", "distance_to_the_next_valence_band_of_its_spin_eV": 0.0, "distance_to_the_valence_top_of_the_other_spin_eV": 2.8}, "ground_state": {"method": "r²SCAN+U", "program": "dft", "energy_above_hull_meV_per_atom": 160, "magnetic_order": "ferromagnetic", "kind_of_order_is_decided_in_this_method": false}, "notes_on_the_results": {"notes": ["Holes, whose edge lies at Γ: 25.4 mₑ along c, over 1900 along b and over 1900 normal to the bc plane, with a harmonic mean of 75. Their density-of-states mass, that of one band with both spins which would hold as many carriers as all their valleys do, is 21.1 mₑ. At the edge's own wavevector, the next band of its spin lies 0.08 eV lower. Among the states within 0.1 eV of the edge, that vertical distance falls to zero. The other spin's edge lies about 2.80 eV lower.", "The gap of these bands, 0.42 eV, is well under HSE06's, 1.98, but HSE06 can overstate the gaps of such compounds, so either may be the nearer.", "The real crystal may be a metal, without these band edges.", "The conduction band may be cerium's 4f, which r²SCAN misplaces.", "A check of the slopes at some points suggests that the interpolation makes the holes about 8% too heavy.", "The remaining notes are on the crystal's structure and ground state.", "The magnetic order is undecided, since the lowest states are too close to rank with confidence.", "The gap depends on the order: in r²SCAN+U and on the same k-points, another state, with opposed spins and no net moment, has a gap that is 0.16 eV wider."], "on_the_method": {"known_error": "We have no test on magnets or on bands as narrow as its holes', whose masses depend strongly on the functional and the U, and whose real carriers often hop as small polarons."}}, "run_times": {"this_property": ["r²SCAN+U single point with band energies, 6 runs (16 atoms, 180 k-points, spin-polarised): from 65 s (bands at 109 k-points) to 3.0 min (bands at 320 k-points) on 16 vCPUs (Intel Xeon), summing to 11 min.", "BoltzTraP2, band interpolation and Boltzmann transport (16 atoms, 4 bands, 288 irreducible k-points): 4 s on 4 vCPUs (AMD EPYC).", "Together these used 3.0 vCPU-hours."]}}